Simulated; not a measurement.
{"formula": "NiTiO3", "space_group": "P1", "property": "relaxed structure and formation energy", "method": {"name": "r²SCAN+U (U = 2.4 eV on Ni and 1.4 eV on Ti)", "program": "dft", "known_error": "On oxides and halides with a U in our tests, it missed measured formation enthalpies by 0.03 eV per atom and volumes by 1% on average. Its competing phases and elements may have used any of our builds. Put on one zero, their energies agreed within 0.13 meV per atom in nine of ten, but about one magnetic run in fifty ended in another state."}, "notes": ["A learned potential took the relaxation's first steps, and DFT finished it. No distortion of lower symmetry was looked for, except any that an order of spins or orbitals brings, so the crystal may be unstable against one.", "The hull is built from a list of measured and predicted phases of these elements, in the same method. Most of those were relaxed by a learned potential and then loosely by DFT, which in a few left the potential's cell as it was.", "The energies of the metals with a U, and of O₂, F₂ and Cl₂, each have a shift that is fitted to measured formation enthalpies.", "A label such as Ni1 counts that element's sites, in the structure's order.", "The formation energy is relative to Ni's fitted energy, Ti's fitted energy and O₂'s fitted energy.", "The relaxed crystal is itself among the listed phases, one from the Materials Project.", "In our tests on oxides of divalent Mn or Ni, the gap in r²SCAN with a U was mostly too narrow, by up to 1.8 eV.", "r²SCAN+U can choose the wrong magnetic order, or give one to a crystal that really has none."], "caution": "Some of these results are doubtful; see the notes after them.", "structure": {"cell": {"a": 5.029, "b": 5.443, "c": 12.514, "alpha": 93.11, "beta": 90.22, "gamma": 117.32}, "sites": [["Ni", "1a", 0, 0, 0], ["Ni", "1a", 0.0042, 0.0003, 0.5001], ["Ni", "1a", 0.3437, 0.674, 0.6665], ["Ni", "1a", 0.6013, 0.2026, 0.0984], ["Ni", "1a", 0.6712, 0.3358, 0.33], ["Ni", "1a", 0.9374, 0.8776, 0.765], ["Ti", "1a", 0.2712, 0.5496, 0.9297], ["Ti", "1a", 0.2888, 0.5493, 0.4393], ["Ti", "1a", 0.3326, 0.6531, 0.1654], ["Ti", "1a", 0.6344, 0.2155, 0.5973], ["Ti", "1a", 0.6564, 0.3224, 0.8331], ["Ti", "1a", 0.9469, 0.8902, 0.2668], ["O", "1a", 0.0111, 0.6952, 0.9], ["O", "1a", 0.0513, 0.3818, 0.0715], ["O", "1a", 0.125, 0.6103, 0.2994], ["O", "1a", 0.1589, 0.9284, 0.1404], ["O", "1a", 0.2265, 0.1659, 0.3579], ["O", "1a", 0.28, 0.8314, 0.5239], ["O", "1a", 0.3618, 0.3728, 0.5619], ["O", "1a", 0.3821, 0.0587, 0.7346], ["O", "1a", 0.4411, 0.271, 0.9592], ["O", "1a", 0.4935, 0.6026, 0.8071], ["O", "1a", 0.5501, 0.8196, 0.0302], ["O", "1a", 0.5973, 0.5128, 0.1959], ["O", "1a", 0.6843, 0.0292, 0.2325], ["O", "1a", 0.6874, 0.7033, 0.3975], ["O", "1a", 0.7742, 0.9524, 0.6333], ["O", "1a", 0.8425, 0.2877, 0.469], ["O", "1a", 0.8912, 0.4944, 0.6949], ["O", "1a", 0.9235, 0.1824, 0.8672]], "relaxed_in": "r²SCAN+U (U = 2.4 eV on Ni and 1.4 eV on Ti)", "before_relaxation": {"source": "a calculated one from the Alexandria database", "space_group": "P1", "cell": {"a": 5.065, "b": 5.493, "c": 12.603, "alpha": 93.11, "beta": 90.26, "gamma": 117.21}, "sites": [["Ni", "1a", 0, 0, 0], ["Ni", "1a", 0.0051, 0.0002, 0.4998], ["Ni", "1a", 0.3459, 0.6747, 0.6662], ["Ni", "1a", 0.6009, 0.2009, 0.0984], ["Ni", "1a", 0.6716, 0.3348, 0.3299], ["Ni", "1a", 0.9386, 0.8786, 0.7651], ["Ti", "1a", 0.2726, 0.5522, 0.9295], ["Ti", "1a", 0.2922, 0.551, 0.4397], ["Ti", "1a", 0.3313, 0.649, 0.1659], ["Ti", "1a", 0.6404, 0.2193, 0.5976], ["Ti", "1a", 0.6553, 0.3206, 0.8338], ["Ti", "1a", 0.9484, 0.891, 0.2659], ["O", "1a", 0.0131, 0.6962, 0.9], ["O", "1a", 0.0518, 0.3811, 0.0719], ["O", "1a", 0.1256, 0.6083, 0.2991], ["O", "1a", 0.1584, 0.9277, 0.1402], ["O", "1a", 0.2252, 0.1631, 0.3571], ["O", "1a", 0.2806, 0.8303, 0.5231], ["O", "1a", 0.3635, 0.3721, 0.5614], ["O", "1a", 0.3838, 0.0602, 0.7351], ["O", "1a", 0.4419, 0.27, 0.9589], ["O", "1a", 0.4941, 0.6037, 0.8074], ["O", "1a", 0.5497, 0.8185, 0.0297], ["O", "1a", 0.5956, 0.5105, 0.1954], ["O", "1a", 0.6853, 0.0284, 0.2324], ["O", "1a", 0.6865, 0.7023, 0.3972], ["O", "1a", 0.7751, 0.9537, 0.6332], ["O", "1a", 0.8425, 0.2883, 0.4693], ["O", "1a", 0.8937, 0.4968, 0.6943], ["O", "1a", 0.9233, 0.1831, 0.8672]]}}, "values": {"formation_energy_eV_per_atom": -2.467, "energy_above_hull_meV_per_atom": 16, "band_gap_eV": 2.67, "gap_is_direct": false, "least_direct_gap_eV": 2.71, "density_g_per_cm3": 5.07, "volume_Å3_per_atom": 10.12, "magnetic_order": "ferrimagnetic", "kind_of_order_is_decided_in_this_method": false, "net_moment_μB_per_formula_unit": 0.0, "dimensions_of_bonding": 3, "is_polar": true, "nearest_neighbours_Å": {"Ti–O": 1.84, "Ni–O": 1.98}, "neighbours": {"Ni1, Ni2, Ni3, Ni4, Ni5 and Ni6": "6 O at 1.98 to 2.14 Å [NiO₆ octahedron, angles 77 to 106°]", "Ti1, Ti2, Ti3, Ti4, Ti5 and Ti6": "6 O at 1.84 to 2.18 Å [TiO₆ octahedron, uneven bonds, angles 77 to 105°]", "O1, O2, O8, O12, O13 and O17": "2 Ti (1 at 1.86 and 1 at 2.11 to 2.14 Å) and 2 Ni at 2.03 to 2.14 Å", "O3": "3 Ti (1 at 1.95, 1 at 2.04 and 1 at 2.15 Å) and 1 Ni at 2.13 Å", "O4, O9, O10, O11 and O18": "2 Ti at 1.86 to 2.10 Å and 2 Ni at 2.04 to 2.13 Å", "O5 and O6": "2 Ti (1 at 1.84 and 1 at 2.16 to 2.18 Å) and 2 Ni at 2.01 to 2.12 Å", "O7, O14 and O16": "2 Ti at 1.87 to 2.10 Å and 2 Ni at 2.02 to 2.12 Å", "O15": "1 Ti at 1.93 Å and 3 Ni (1 at 1.98, 1 at 1.99 and 1 at 2.05 Å)"}, "shortest_distances_of_other_pairs_Å": {"Ni–Ti": 2.81, "Ni–Ni": 2.91, "Ti–Ti": 2.96}, "lowest_mixture_of_other_formulas": [{"formula": "Ni2TiO4", "space_group": "Fd-3m", "share_of_atoms": 0.7, "formation_energy_eV_per_atom": -2.122, "structure_is_from": "Alexandria"}, {"formula": "TiO2", "space_group": "I4_1/amd", "share_of_atoms": 0.3, "formation_energy_eV_per_atom": -3.301, "structure_is_from": "the Materials Project"}], "energy_above_that_mixture_meV_per_atom": 9}, "measured": ["Measured on NiTiO3 (hexagonal, R-3): density 5 g/cm³ (298 K).", "Measured on NiTiO3 (R-3): density 5.097 g/cm³.", "Measured on NiTiO3 (R-3): formation enthalpy -1202.4 kJ/mol (298 K).", "Measured on NiTiO3 (R-3): formation enthalpy -1202.4 kJ/mol, or -2.4924 eV/atom (298 K).", "Measured on NiTiO3 (R-3): formation enthalpy -287.35 kcal/mol, or -2.4921 eV/atom (298 K).", "Measured on TiNiO3 (R-3): saturation moment per atom 0.446 μB (in a saturating field, 1.5 K, pulsed-field magnetisation).", "Measured on TiNiO3 (R-3): volume 10.08 Å³/atom (diffraction).", "Measured on TiNiO3 (R-3): volume 10.11 Å³/atom (diffraction)."], "notes_on_the_results": {"notes": ["Through its 6 O, each Ni shares a face with 1 Ti, edges with 0 to 3 Ni and 0 to 3 Ti, and corners with 0 to 7 Ni (Ni–O–Ni 118 to 131°) and 2 to 9 Ti. Through its 6 O, each Ti shares a face with 1 Ni, edges with 0 to 3 Ni and 0 to 3 Ti, and corners with 2 to 9 Ni and 0 to 7 Ti (Ti–O–Ti 123 to 140°).", "The crystal lies 16 meV per atom above another structure of this formula, a measured one (COD 9007389) in space group R-3. That structure has a formation energy of −2.482 eV per atom and 10.1 Å³ per atom, and is listed with 10 atoms in its primitive cell. On its own mesh of k-points, that structure's gap is 3.0 eV in r²SCAN+U (a full calculation may find another magnetic order, and a gap that differs by about 1 eV).", "The TiO₂ in the mixture lies 8 meV per atom below its usual form, which is in space group P4_2/mnm (COD 9001681).", "The magnetic order is undecided, since the lowest states are too close to rank with confidence. Its opposed Ni moments are equal, as in an antiferromagnet, and it counts as ferrimagnetic only because no symmetry relates their sites.", "Occupations of the d shells' natural orbitals, out of 1 for each spin, with U = 2.4 eV on Ni and 1.4 eV on Ti: Ni1, majority 1.00 × 3, 0.99 × 2 and minority 1.00, 0.99 × 2, 0.14 × 2; Ni2, majority 1.00, 0.99 × 4 and minority 0.99 × 3, 0.16, 0.15; Ni3, majority 1.00 × 2, 0.99 × 3 and minority 0.99 × 3, 0.16, 0.14; Ni4, majority 1.00 × 3, 0.99 × 2 and minority 1.00, 0.99 × 2, 0.14 × 2. Other sites are left out.", "The band gap is indirect, from a point near k = (−0.3, 0.25, 0.29) to a point near k = (0.21, 0.24, 0.32). Both edges of the gap belong to the spin of the negative moments. The least direct gap within one spin lies at a point near k = (−0.38, 0.32, 0.24). Here k is in the reciprocal axes of the conventional cell."]}, "run_times": {"relaxation_and_ground_state": ["The learned potential PET-OMat, first guess at the structure, which DFT may not use (30 atoms): 11 s on 4 vCPUs (AMD EPYC).", "r²SCAN+U single point, 60 runs: from 9 s (30 atoms, 40 k-points, light settings) to 4.4 min (60 atoms, 96 k-points, spin-polarised) on 16 vCPUs, summing to 44 min.", "r²SCAN+U relaxation (30 atoms, 40 k-points, spin-polarised, 7 steps): 55 s on 16 vCPUs (AMD EPYC).", "r²SCAN+U single point with band energies, 3 runs (30 atoms, 192 k-points, spin-polarised): from 84 s (bands at 45 k-points) to 1.9 min (bands at 60 k-points) on 16 vCPUs (AMD EPYC), summing to 5.0 min.", "Together these used 13 vCPU-hours."]}}